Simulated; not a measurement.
{"formula": "NbO2", "space_group": "P2_1/c", "property": "spin–orbit splittings at the band edges", "method": {"name": "r²SCAN with spin–orbit coupling", "program": "dft", "known_error": "In our tests on 11 semiconductors with no atom heavier than tellurium, r²SCAN's split-off energies were typically 5% under the measured ones (in Carrier and Wei, arXiv:cond-mat/0403409), while its gaps are usually too narrow, and its spin splittings have had only one test against measurement (Sakano et al., arXiv:1205.3005)."}, "notes": ["The bands, and so the gap, were made self-consistent with spin–orbit coupling, with no atom moved.", "The crystal has an inversion, which with time reversal keeps every level twofold, so no band's spins are split.", "Coordinates of k are in the reciprocal axes of the conventional cell."], "caution": "The crystal's structure or ground state is in some doubt; see the notes after the results.", "values": {"r²SCAN_gap_without_the_coupling_eV": 0.41, "r²SCAN_gap_with_the_coupling_eV": 0.39, "valence_top_at": "zone-boundary point k = (0.5, 0, 0)", "conduction_bottom_at": "zone-boundary point k = (0.5, 0.5, −0.5)", "valence_spin_splitting_meV": 0, "valence_spin_splitting_coefficient_α_eV_Å": 0, "conduction_spin_splitting_meV": 0, "conduction_spin_splitting_coefficient_α_eV_Å": 0}, "measured": ["Measured on NbO2 (I41/a): band gap 0.88 eV."], "structure": {"cell": {"a": 5.692, "b": 4.845, "c": 5.7, "beta": 116.53}, "sites": [["Nb", "4e", 0.2309, 0.0227, 0.2156], ["O", "4e", 0.1242, 0.7281, 0.404], ["O", "4e", 0.4045, 0.1997, 0.6083]], "relaxed_in": "r²SCAN", "starting_structure": "a calculated one from the Open Quantum Materials Database"}, "ground_state": {"method": "r²SCAN", "program": "dft", "energy_above_hull_meV_per_atom": 0, "magnetic_order": "none"}, "notes_on_the_results": {"notes": ["Without the coupling, neither edge is a threefold level that lies clear of the other bands, so no split-off energy is given.", "The remaining notes are on the crystal's structure and ground state.", "In r²SCAN, a gap as narrow as this crystal's is often half the real one, or less."]}, "run_times": {"this_property": ["r²SCAN+SOC single point with band energies (12 atoms, 96 k-points, with a search for the band edges over many further k-points): 10 s on 16 vCPUs (AMD EPYC)."]}}